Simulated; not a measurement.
{"formula": "Hf5S8", "space_group": "R-3m", "property": "electric field gradients and quadrupole couplings", "method": {"name": "r²SCAN", "program": "dft", "known_error": "In our tests on 74 crystals, 83 quadrupole couplings of various elements lay typically 10% from the measured ones, and within 25% four times in five, though small ones can be far off."}, "notes": ["The gradients are for atoms at rest. Vzz is the tensor's principal value of largest size. A coupling is the size of eQVzz/h, for the isotope's tabulated quadrupole moment Q (Stone, IAEA, INDC(NDS)-0833, 2021). A site's number counts its element's sites in the structure's order.", "Spin–orbit coupling is left out, which can move the gradients at and beside Hf. In our tests it moved some heavy elements' by next to nothing, and Bi's in Bi₂Se₃ by over half."], "caution": "Some of these results are doubtful; see the notes after them.", "structure": {"cell": {"a": 7.187, "c": 17.764}, "sites": [["Hf", "3a", 0, 0, 0], ["Hf", "3b", 0, 0, 0.5], ["Hf", "9d", 0.5, 0, 0.5], ["S", "6c", 0, 0, 0.2479], ["S", "18h", 0.1647, 0.8353, 0.5855]], "relaxed_in": "r²SCAN", "starting_structure": "a guess, made by putting other elements into another crystal's structure, and relaxing or resizing it with learned potentials"}, "values": {"sites": {"Hf1": {"Vzz_1e21_V_per_m2": 6.34, "asymmetry": 0.0, "isotope": "177Hf", "quadrupole_coupling_size_MHz": 517, "highest_NQR_line_MHz": 111}, "Hf2": {"Vzz_1e21_V_per_m2": -6.33, "asymmetry": 0.0, "isotope": "177Hf", "quadrupole_coupling_size_MHz": 516, "highest_NQR_line_MHz": 110}, "Hf3": {"Vzz_1e21_V_per_m2": -6.3, "asymmetry": 0.21, "isotope": "177Hf", "quadrupole_coupling_size_MHz": 513, "highest_NQR_line_MHz": 109}, "S1": {"Vzz_1e21_V_per_m2": -0.06, "asymmetry": 0.0, "Vzz_axis": "along c", "isotope": "33S", "quadrupole_coupling_size_MHz": 0.095, "highest_NQR_line_MHz": 0.047}, "S2": {"Vzz_1e21_V_per_m2": 0.9, "asymmetry": 0.06, "Vzz_axis": "towards a neighbouring Hf", "isotope": "33S", "quadrupole_coupling_size_MHz": 1.51, "highest_NQR_line_MHz": 0.754}}}, "ground_state": {"method": "r²SCAN", "program": "dft", "energy_above_hull_meV_per_atom": 0, "magnetic_order": "none"}, "notes_on_the_results": {"notes": ["By Löwdin's projections, S1's p orbital along the axis of Vzz holds 1.57 electrons, and the two across it 1.54 each on average; S2's p orbital along the axis of Vzz holds 1.52 electrons, and the two across it 1.54 each on average. These counts move charge from anions to cations, so they compare only between sites with like neighbours, and to about 0.03 electron. In our tests an imbalance of under 0.2 electron followed the gradient poorly.", "At Hf1, Hf2 and Hf3, a coarser mesh of k-points may change the gradient by up to a quarter, or by 0.04 × 10²¹ V/m² where it is small.", "The remaining notes are on the crystal's structure and ground state.", "Learned potentials relaxed some other structures of this formula and put them higher, and DFT didn't calculate them, so one may still be lower."]}, "run_times": {"this_property": ["r²SCAN single point with electric field gradients (13 atoms, 9×9×9 k-mesh): 12 s on 16 vCPUs (AMD EPYC).", "r²SCAN single point with electric field gradients (13 atoms, 7×7×7 k-mesh): 31 s on 4 vCPUs (Intel Xeon).", "r²SCAN single point (13 atoms, 7×7×7 k-mesh): 32 s on 4 vCPUs (AMD EPYC).", "Together these used 7.4 vCPU-minutes."]}}